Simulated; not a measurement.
{"reaction": "TiFCl3 → TiFCl2 + Cl", "what": "Loss of Cl from trichlorofluorotitanium as a radical, in the gas", "about": "Each species is calculated as one uncharged molecule in vacuum, in its lowest form found, whatever its form in a real solid, liquid or vapour. Molecules are chosen to fill series, and some have never been made.", "series": ["Loss of Cl from MFCl3 as a radical, in the gas", "Loss of X from TiFX3 as a radical, in the gas", "Loss of Cl from TiCl3Z as a radical, in the gas", "Loss of Cl from TiClₙF₄₋ₙ as a radical, in the gas"], "method": {"program": "The DFT code, in Gaussian basis sets, with all electrons and scalar relativity (X2C).", "structures": "Shapes, conformers and spins were searched with the learned potential OrbMol-v2. The lowest few of each spin were then relaxed in PBE0-D3(BJ), which also gave the harmonic vibrations. That used x2c-TZVPPall on C and H, and the energies' basis on other atoms.", "energies": "Single points on those structures, each with a search for lower electronic states, in x2c-TZVPPall (quadruple zeta from K on) with added diffuse functions, and with no counterpoise correction. Open shells are unrestricted, and so is a singlet where that lowers it. Each species has the spin that is lowest in ωB97M-V, which is the main method. ωB97M(2) is a double hybrid. Its second-order term can fail badly for a partly filled d shell, above all in the first row.", "CCSD(T)": "On restricted Hartree–Fock orbitals, in x2c-TZVPPall, plus MP2's change on going to x2c-QZVPPall with added diffuse functions. Hf to Hg instead have cc-pwCVTZ-PP and cc-pwCVQZ-PP, with core potentials. The valence is correlated, with any shells just under it, and the rest is frozen. It isn't extrapolated to a complete basis.", "thermal_terms": "An ideal gas at 1 bar, of rigid rotors with PBE0-D3(BJ)'s unscaled harmonic vibrations. The entropy of modes under about 100 cm⁻¹ is damped by Grimme's formula. Only one conformer counts, so entropies and free energies of floppy molecules are rough. All the methods share these terms, and the spin–orbit shift.", "charges_and_bond_orders": "Intrinsic charges and spin populations come from the DFT code's own form of intrinsic atomic orbitals, and bond orders are Wiberg–Mayer indices in similar orbitals.", "spin_orbit_coupling": "Only degenerate radicals' first-order lowering is counted, from their PBE0 orbitals, or for a free atom from the DFT code's built-in PBE atom."}, "check_against_measurements": "On 30 measured transition metals' bond enthalpies (nearly all to F, Cl or methyl, and none of them to Zr or Hf), ωB97M-V is off by a mean of 18 kJ/mol (4.8%), and passes the marks that were set beforehand. Its changes between like molecules are 23% off, and 47 of the 49 clear ones have the right sign. The other methods' mean errors are PBE0-D3(BJ) 3.7%, r²SCAN-D4 6.2%, ωB97M(2) 5.3%, CCSD(T) 3.8% on 25. CCSD(T)'s leaves out 1 case with a free Cu atom or opposed spins, withheld by a rule made after this check showed that such values can be far off.", "check_of_the_search": "Of 139 random reactions that were searched again, with 2.5 times the effort and other random starts, 0 of 263 species and 2 of 32 saddles came out over 4 kJ/mol lower. The largest fall in a barrier was 41 kJ/mol (13%). The reaction enthalpies moved by a mean of 0.1 kJ/mol (0.04%). That leaves out 1 whose repeat hadn't ended.", "products_less_reactants": {"enthalpy_at_298_K_kJ_per_mol": {"ωB97M-V": 357.7, "PBE0-D3(BJ)": 373.4, "r²SCAN-D4": 409.8, "ωB97M(2)": 378.5, "CCSD(T)": 374.9}, "agreement": "The 5 values agree on its sign. They span 52 kJ/mol, or 15% of ωB97M-V's.", "its_parts_kJ_per_mol": {"ωB97M-V electronic energy": 364.3, "spin–orbit shift": -3.7, "PBE0-D3(BJ) zero-point energy": -5.7, "heating to 298 K": 2.8}, "PBE0-D3(BJ)_entropy_at_298_K_J_per_mol_K": 145, "ωB97M-V_Gibbs_energy_at_1_bar_kJ_per_mol": {"298 K": 314, "500 K": 285, "700 K": 256}, "D3(BJ)_dispersion's_part_of_PBE0's_value_kJ_per_mol": 7.4}, "the_broken_bond_in_PBE0-D3(BJ)": {"ligand": "Cl", "distances_Å": {"Ti–Cl": 2.167}, "bond_order": 1.07, "relaxed_force_constant_N_per_m": 269, "ligand's_intrinsic_charge_e": -0.31, "ligand's_Bader_charge_e": -0.52, "electronic_energy_to_part_the_unrelaxed_fragments_kJ_per_mol": 411, "their_relaxation_afterwards_kJ_per_mol": {"the rest": -31, "the ligand": 0}}, "ceilings_on_the_rate": {"method": "A rough ceiling, as no path was searched: the equilibrium constant, times the rate at which the two products would rejoin if every collision of hard spheres 5 Å across did so, and at most kT/h. A barrier to rejoining, a change of spin or the need to line up makes the real rate lower, perhaps by powers of ten. It's the forward rate alone, in the high-pressure limit, so a small molecule at a reactor's pressure can be far slower, and a surface far faster. The rates aren't checked against measurements, and an error of 10 kJ/mol changes one 8-fold at 300 °C. The methods share their entropies, whose error can be tenfold too, and isn't in the spread.", "200 °C": {"log10_of_the_rate_per_s": {"ωB97M-V": -22.0, "PBE0-D3(BJ)": -23.8, "r²SCAN-D4": -27.8, "ωB97M(2)": -24.3, "CCSD(T)": -23.9}, "spread_across_methods_in_powers_of_ten": 5.8, "in_ωB97M-V": {"set_by": "the products' parting", "ΔH_kJ_per_mol": 358, "log10_of_the_prefactor_of_exp(−ΔH/RT)_per_s": 17.5}}, "300 °C": {"log10_of_the_rate_per_s": {"ωB97M-V": -15.2, "PBE0-D3(BJ)": -16.6, "r²SCAN-D4": -19.9, "ωB97M(2)": -17.1, "CCSD(T)": -16.8}, "spread_across_methods_in_powers_of_ten": 4.7, "in_ωB97M-V": {"set_by": "the products' parting", "ΔH_kJ_per_mol": 358, "log10_of_the_prefactor_of_exp(−ΔH/RT)_per_s": 17.4}}, "400 °C": {"log10_of_the_rate_per_s": {"ωB97M-V": -10.4, "PBE0-D3(BJ)": -11.6, "r²SCAN-D4": -14.4, "ωB97M(2)": -12.0, "CCSD(T)": -11.7}, "spread_across_methods_in_powers_of_ten": 4.0, "in_ωB97M-V": {"set_by": "the products' parting", "ΔH_kJ_per_mol": 358, "log10_of_the_prefactor_of_exp(−ΔH/RT)_per_s": 17.4}}}, "species": [{"species": "TiFCl3", "name": "trichlorofluorotitanium", "formula": "Cl3FTi", "spin": "singlet", "starts_relaxed": {"by the learned potential": 16, "by DFT, until clearly higher": 3}, "in_PBE0-D3(BJ)": {"bonds_to_the_centre": [{"ligand": "F", "count": 1, "distances_Å": {"Ti–F": 1.731}, "bond_order": 0.94, "relaxed_force_constant_N_per_m": 477, "ligand's_intrinsic_charge_e": -0.41}, {"ligand": "Cl", "count": 3, "distances_Å": {"Ti–Cl": 2.167}, "bond_order": 1.07, "relaxed_force_constant_N_per_m": 269, "ligand's_intrinsic_charge_e": -0.31}], "angles_degrees": {"Cl–Ti–Cl": [110], "Cl–Ti–F": [109]}, "centre's_charge_e": {"intrinsic": 1.34, "Bader": 2.17}, "dipole_moment_D": 0.24, "highest_filled_level_eV": -9.65, "orbital_gap_eV": 6.03, "zero_point_energy_kJ_per_mol": 17.7, "entropy_at_298_K_J_per_mol_K": 352, "strongest_harmonic_infrared_bands_[cm⁻¹,km/mol]": [[140, 2], [175, 4], [419, 8], [514, 334], [785, 174]], "atoms_Å": "Ti 0.000 0.000 0.000; F 1.258 -0.958 -0.703; Cl 0.679 2.050 0.187; Cl -0.490 -0.787 1.959; Cl -1.752 -0.077 -1.273"}}, {"species": "TiFCl2", "name": "dichlorofluorotitanium", "formula": "Cl2FTi", "spin": "doublet", "⟨S²⟩_in_ωB97M-V": 0.752, "starts_relaxed": {"by the learned potential": 16, "by DFT, until clearly higher": 5}, "in_PBE0-D3(BJ)": {"bonds_to_the_centre": [{"ligand": "F", "count": 1, "distances_Å": {"Ti–F": 1.755}, "bond_order": 0.88, "relaxed_force_constant_N_per_m": 435, "ligand's_intrinsic_charge_e": -0.48}, {"ligand": "Cl", "count": 2, "distances_Å": {"Ti–Cl": 2.199}, "bond_order": 0.96, "relaxed_force_constant_N_per_m": 244, "ligand's_intrinsic_charge_e": -0.42}], "angles_degrees": {"Cl–Ti–Cl": [120], "Cl–Ti–F": [120]}, "centre's_charge_e": {"intrinsic": 1.32, "Bader": 1.9}, "centre's_intrinsic_spin_population": 1.06, "dipole_moment_D": 0.21, "highest_filled_level_eV": -7.59, "orbital_gap_eV": 4.48, "zero_point_energy_kJ_per_mol": 12.0, "entropy_at_298_K_J_per_mol_K": 332, "strongest_harmonic_infrared_bands_[cm⁻¹,km/mol]": [[103, 2], [148, 3], [398, 17], [504, 186], [753, 215]], "atoms_Å": "Ti 0.000 0.000 0.000; F -0.388 0.735 -1.546; Cl -1.518 -0.093 1.588; Cl 2.006 -0.829 0.356"}}, {"species": "Cl", "name": "chlorine atom", "formula": "Cl", "smiles": "[Cl]", "spin": "doublet", "⟨S²⟩_in_ωB97M-V": 0.752}], "run_times": ["search over shapes, conformers and spins, with the learned potential OrbMol-v2, 2 runs (4 to 5 atoms): 16 to 53 s each on 4 vCPUs (AMD EPYC).", "PBE0-D3(BJ) relaxations and vibrations, in the DFT code, 3 runs (1 to 5 atoms): 5 to 874 s each on 4 vCPUs (AMD EPYC, Intel Xeon).", "single points in four functionals, with PBE0's charges and bond orders, in the DFT code, 3 runs (1 to 5 atoms): 7 to 182 s each on 4 vCPUs (AMD EPYC, Intel Xeon).", "CCSD(T) in a triple-zeta basis, and MP2 in a quadruple-zeta one, in the DFT code, 2 runs (4 to 5 atoms): 20 to 158 s each on 8 vCPUs (AMD EPYC).", "CCSD(T) in a triple-zeta basis, and MP2 in a quadruple-zeta one, in the DFT code (1 atoms): 4 s on 4 vCPUs (AMD EPYC).", "PBE0-D3(BJ) single points of the two unrelaxed fragments, in the DFT code (4 atoms): 13 s on 4 vCPUs (AMD EPYC)."]}